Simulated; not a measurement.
{"formula": "LiMoO2(AsO4)", "space_group": "Pna2_1", "property": "orbital make-up of the electronic states", "method": {"name": "r²SCAN, with Löwdin's projections of the states", "program": "our DFT code", "known_error": "In our tests on 61 crystals, our DFT code and VASP agreed within 0.05 eV on a centre and 1 point on a share nine times in ten, but another choice of orbitals often changes a share by 10 to 60% of itself, and typically moves a centre by 0.1 eV, or by 0.3 for an early metal's d and 0.7 for a metal's p."}, "notes": ["Our DFT code projects the states on free atoms' orbitals, made orthogonal by Löwdin's method, and our own script averages over energy, so counts and shares are approximate.", "A shell's centre is the mean energy of the middle 80% of its filled states, over all its element's atoms, and its marks are the means around their 10% and 90% points. Its count includes its share of the bonds, so a formally empty shell has one too.", "What a shell has below the lowest energy that is counted, as in the 2s bands of N, O and F, is left out, so its count can be short.", "Energies are from the valence-band top, and states are counted down to −12 eV, or −17 for As 4s. A shell may have gaps between its marks, so its centre is a mean and needn't be a level. Weight in a distant band can pull a mark far out, and the centre too.", "The shares of the highest filled and the lowest empty state are means over any states that are degenerate with them. Those within 0.3 eV can differ, since a flatter band nearby can outweigh that state.", "The rest of the states lies in shells that aren't named, such as most elements' outer s, or in no orbital, as between the atoms. Most metals' empty p shells aren't projected on, so their neighbours' counts and shares take in part of that weight.", "The remaining notes are on the crystal's structure and ground state.", "The gap in r²SCAN is typically 20 to 30% too narrow, by our tests."], "structure": {"cell": {"a": 9.387, "b": 4.915, "c": 8.906}, "sites": [["Li", "4a", 0.1218, 0.1035, 0], ["Mo", "4a", 0.1617, 0.1093, 0.3539], ["As", "4a", 0.0512, 0.4006, 0.6729], ["O", "4a", 0.0044, 0.7942, 0.3164], ["O", "4a", 0.0145, 0.2383, 0.5075], ["O", "4a", 0.0229, 0.2895, 0.179], ["O", "4a", 0.2334, 0.4438, 0.6798], ["O", "4a", 0.2458, 0.9049, 0.8556], ["O", "4a", 0.2503, 0.9203, 0.4827]], "relaxed_in": "r²SCAN", "starting_structure": "a measured one from the Crystallography Open Database"}, "values": {"filled_shells": {"Mo 4d": {"electrons_per_atom": 3.4, "centre_eV": -3.92, "lower_mark_eV": -5.6, "upper_mark_eV": -2.1}, "As 4s": {"electrons_per_atom": 0.5, "centre_eV": -8.59, "lower_mark_eV": -8.8, "upper_mark_eV": -7.2}, "As 4p": {"electrons_per_atom": 1.2, "centre_eV": -4.76, "lower_mark_eV": -5.8, "upper_mark_eV": -2.1}, "O 2p": {"electrons_per_atom": 4.8, "centre_eV": -2.32, "lower_mark_eV": -5.4, "upper_mark_eV": -0.5}}, "shares_within_0.3_eV_of_the_valence_band_top_percent": {"O 2p": 98, "the rest": 1}, "shares_within_0.3_eV_of_the_conduction_band_bottom_percent": {"Mo 4d": 59, "O 2p": 30, "As 4s": 4, "As 4p": 1, "the rest": 5}, "shares_of_the_highest_filled_state_percent": {"O 2p": 99, "the rest": 1}, "shares_of_the_lowest_empty_state_percent": {"Mo 4d": 57, "O 2p": 31, "As 4s": 6, "the rest": 6}}, "ground_state": {"method": "r²SCAN", "program": "our DFT code", "energy_above_hull_meV_per_atom": 18, "magnetic_order": "none"}, "run_times": {"this_property": ["Our DFT code, r²SCAN single point with density of states (36 atoms, 45 k-points, 462-point k-mesh for the density of states): 1.8 min on 16 vCPUs (AMD EPYC)."]}}